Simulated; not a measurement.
{"formula": "Na2In2SiS6", "space_group": "Cc", "property": "the band gap as a Kohn–Sham gap plus an explicit derivative discontinuity", "method": {"name": "the GLLB-SC potential, starting from the crystal as relaxed in r²SCAN", "program": "GPAW 26.7.0", "run_in": "GLLB-SC", "in_general": "Kuisma and colleagues' potential (2010) models exact exchange, and jumps when an electron is added. It runs self-consistently on the ground state's structure, in any antiferromagnetic order, without spin–orbit coupling. Against measured gaps (Tran and Blaha's list, 2017), at measured cells, ours err by 0.35 eV without bias for 29 common s–p semiconductors. They average 0.8 eV too high for 19 wide-gap insulators, and 0.9 too low for four copper(I) compounds. GPAW gives the levels and the discontinuity, and our own scripts find the band edges. Any check in JDFTx uses pseudopotentials from an atomic solver of our own, since it can't read GPAW's files."}, "structure": {"cell": {"a": 12.023, "b": 7.901, "c": 12.318, "beta": 108.26}, "sites": [["Na", "4a", 0, 0.0718, 0], ["Na", "4a", 0.2199, 0.2915, 0.6811], ["In", "4a", 0.0433, 0.4116, 0.3175], ["In", "4a", 0.3606, 0.0524, 0.0157], ["Si", "4a", 0.2978, 0.2176, 0.2592], ["S", "4a", 0.0235, 0.279, 0.4901], ["S", "4a", 0.2235, 0.0071, 0.3188], ["S", "4a", 0.2243, 0.2354, 0.079], ["S", "4a", 0.256, 0.4432, 0.3359], ["S", "4a", 0.421, 0.2045, 0.6333], ["S", "4a", 0.4841, 0.2181, 0.3083]], "relaxed_in": "r²SCAN", "starting_structure": "a measured one from the Crystallography Open Database"}, "values": {"band_gap_in_GLLB-SC_in_eV": 4.51, "excess_of_the_least_direct_gap_over_the_band_gap_in_GLLB-SC_in_eV": 0}, "notes_on_the_results": {"notes": ["Band gap in GLLB-SC, by GPAW, on the structure that r²SCAN gave: 4.51 eV, direct, at Γ.", "The Kohn–Sham levels lie 3.11 eV apart, and the derivative discontinuity raises the empty ones by 1.40 eV.", "Band gap in r²SCAN itself, by our DFT code in the ground state: 2.85 eV, direct, at Γ."]}, "run_times": {"this_calculation": ["GPAW, GLLB-SC ground state and band-edge search (22 atoms, 24 k-points): 12 min on 16 vCPUs (AMD EPYC)."]}}